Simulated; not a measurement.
{"fragment": "HCOOH", "formula": "CH2O2", "covered_by": "N(CH3)2*, 4 in the cell, or 3.6 a nm²", "face": "Mo(321)", "about": "Part of a network of reactions for the thermal atomic layer deposition of Mo on itself. The slab was cut from the crystal at rev-vdW-DF2's lattice (a = 3.149 Å), and is 8.2 Å thick, with its lowest 45% of atoms held. It has narrow (110) terraces, between close-packed steps. In rev-vdW-DF2's tests of this slab with Cl, CO and an adatom, a finer k-mesh than the energies' moved an energy of adsorption by up to 0.02 eV (0.9%), a wider cell (where the site was the same) by 0.010 eV (0.5%), and more held layers by 0.007 eV (0.4%), where the percentages are of those energies' mean size.", "method": "Plane-wave PAW DFT in our DFT code. rev-vdW-DF2 made the structures and vibrations, from starts that learned potentials proposed, and r²SCAN+rVV10, optB88-vdW and RPBE are single points on those structures. optB88-vdW is close kin to rev-vdW-DF2, so their agreement shows little. RPBE has no dispersion, so it binds large fragments too weakly, to the slab and to each other. A star marks what is adsorbed. Energies are electronic, with no zero-point energy unless they say so. PET-MAD ran with D3 dispersion. The slab is Mo66, with its lowest 30 atoms held, in a cell of 1.11 nm² by 25 Å, with a dipole correction. Its k-mesh is 2×2 shifted for structures and 3×3 for energies, which are extrapolated from a Gaussian smearing of 0.2 eV. Each energy had a search for lower electronic states. rev-vdW-DF2's also tested for a magnet, and the other methods have spin only where it found one. In a bond or a structure the slab's atoms are marked (s) and the layer's (l), and z is from the slab's highest atom under the layer alone. Atoms count as bonded within 1.22 times the sum of their covalent radii plus 0.1 Å, and hollows of different stacking aren't told apart. Wavenumbers are with the slab held still, so by the reduced mass the stretch of a bond to one of its atoms is too low, by up to about half where that atom is much the lighter. The layer is held still too, so the stretch of a heavy atom's bond to one of its light atoms can be several times too low. The layer's copies are spectators, and whatever the equation names is added to them. Every structure has that same count, which stay whole on the slab but are arranged anew, and its energy is taken against the layer alone, as its own search arranged it, which needn't be the lowest way. What is added can squeeze the spectators into the rest of a small cell, which can cost more than on a wide face at this coverage. Only a metal atom that is added, bare or in a complex, may bond to spectators, and not if one of its ligands is their like. Any other bond to one counts as another species, and so as another step. Whether such a layer would form, or last at a process's temperature, isn't tested here.", "the_layer_alone_in_rev-vdW-DF2": {"copies_by_their_bonds": {"N to 2 Mo": 4}}, "known_errors": ["Against 9 binding energies of H, O and small molecules on Ru, Rh and Ir, derived from measurements, the mean absolute error was 0.33 eV (29% of the mean size) in rev-vdW-DF2, 0.49 (43%) in r²SCAN+rVV10, 0.33 (29%) in optB88-vdW and 0.29 (25%) in RPBE. In rev-vdW-DF2, all of them were too strong. RPBE's error is mostly that of NH₃ and two alkanes, which it binds too weakly or not at all. In rev-vdW-DF2, 7 differences between them of over 0.2 eV (0.61 on average) were 25% off, and 100% had the right sign. So rev-vdW-DF2 missed our pass mark (0.2 eV and 25%, with differences under 50% off and 85% right in sign). Trends between faces are barely tested. No measured case had a halogen, a precursor or a large ligand, or was on Mo or a compound.", "That check is of clean faces. Among spectators only two values were checked, water's binding among O on Ru and CO's barrier to burning among O on Rh (with 0.44 of a layer, against the measured 0.5), and the mean absolute error was 0.18 eV (20% of the mean size) in rev-vdW-DF2, 0.33 (37%) in r²SCAN+rVV10, 0.18 (21%) in optB88-vdW and 0.27 (30%) in RPBE. These are too few for a pass.", "A lower arrangement may exist. A fragment that is no step's reactant has seldom had such a start.", "Of 161 random states and tops on covered faces, a search twice as long from another seed found one lower by over 0.1 eV for 29 (18%), by 1.12 eV at most, and only a higher one for 25. It found one for 1 of the 2 that had none.", "In 14 random cases with no spin in the narrower cells, VASP's r²SCAN+rVV10 gave the saddles' heights over their two ends within 0.008 eV of this program's on average (1.0% of their mean size), and 0.04 eV at worst."], "search": "The learned potential PET-MAD relaxed 68 starts, and then 32 changes to the lowest. Some were set aside, as it broke up (1 start); it bonded to a spectator (1 start). Another learned potential relaxed the lowest again. DFT relaxed 7 of the proposed structures. The given state is from one that was taken from the path of a step.", "reaction": "HCOOH(g) → HCOOH*", "its_energy_eV": {"covered": {"rev-vdW-DF2": -1.49, "r²SCAN+rVV10": -1.78, "optB88-vdW": -1.53, "RPBE": -0.11, "range": "1.67 eV, 136% of their mean size (0.29 eV without RPBE)", "signs": "agree"}, "clean": {"rev-vdW-DF2": -1.76, "r²SCAN+rVV10": -2.05, "optB88-vdW": -1.76, "RPBE": -1.07}}, "rise_from_the_clean_face_eV": {"rev-vdW-DF2": 0.28, "r²SCAN+rVV10": 0.27, "optB88-vdW": 0.23, "RPBE": 0.95, "range": "0.72 eV, 166% of their mean size (0.05 eV without RPBE)", "signs": "agree"}, "in_rev-vdW-DF2": {"bonded": "O to 2 Mo; C to 1 Mo; O to 1 Mo", "bonded_on_the_clean_face": "O to 1 Mo (×2); C to 2 Mo", "bonds_to_the_slab_Å": {"O1–Mo(s)": [2.16, 2.19], "C2–Mo(s)": [2.21], "O4–Mo(s)": [2.33]}, "own_bonds_Å": {"O1–C2": 1.4, "C2–H3": 1.11, "C2–O4": 1.52, "O4–H5": 0.99}, "bader_charge_e": -1.05, "bader_charges_e": {"O1": -1.1, "C2": 0.54, "H3": 0.01, "O4": -1.04, "H5": 0.54}, "work_function_eV": {"the_layer_alone": 3.26, "with_it": 3.38}, "wavenumbers_cm-1": "151 177 262 292 400 465 499 586 674 916 1092 1167 1279 2883 3384", "to_the_nearest_spectators_Å": ["H3–H(l) 2.20", "O1–H(l) 2.40", "O4–H(l) 2.40"], "structure_Å": "O1 0.00 0.00 1.36; C2 -1.00 -0.95 1.10; H3 -1.76 -0.91 1.90; O4 -0.36 -2.33 1.23; H5 -1.11 -2.95 1.10; Mo(s) 1.52 -0.33 -0.14; Mo(s) -0.55 1.53 -0.11; Mo(s) -1.56 -0.76 -1.03; Mo(s) 0.49 -2.64 -0.92; H(l) -3.84 -1.56 1.62; H(l) -1.19 1.17 3.09; H(l) 1.71 -2.36 2.44"}, "run_times": ["a search for a fragment's layers with the learned potential PET-MAD (156 atoms): 4,475 s on 16 vCPUs (AMD EPYC).", "anneals by molecular dynamics, and relaxations with a learned potential, and not DFT (102 atoms): 119 s on one shared H100.", "relaxations with a learned potential, and not DFT, 2 runs (102 to 107 atoms): 2 s each on one shared H100.", "rev-vdW-DF2 relaxation of a slab in our DFT code, 12 runs (102 to 107 atoms): 81 to 451 s each on 16 vCPUs (AMD EPYC, Intel Xeon).", "rev-vdW-DF2 single point on a slab in our DFT code, with a search for lower electronic states, 3 runs (102 to 107 atoms): 28 to 763 s each on 16 vCPUs (AMD EPYC, Intel Xeon).", "a search for a fragment's poses with the learned potential PET-MAD (71 atoms): 361 s on 16 vCPUs (Intel Xeon).", "a search for a fragment's poses among spectators with the learned potential PET-MAD (107 atoms): 609 s on 16 vCPUs (AMD EPYC).", "r²SCAN+rVV10 single point on a slab in our DFT code, with a search for lower electronic states, 2 runs (102 to 107 atoms): 228 to 503 s each on 16 vCPUs (AMD EPYC, Intel Xeon).", "optB88-vdW single point on a slab in our DFT code, with a search for lower electronic states, 2 runs (102 to 107 atoms): 93 to 95 s each on 16 vCPUs (AMD EPYC, Intel Xeon).", "RPBE single point on a slab in our DFT code, with a search for lower electronic states, 2 runs (102 to 107 atoms): 48 to 81 s each on 16 vCPUs (AMD EPYC).", "rev-vdW-DF2 force constants of an adsorbate by finite differences in our DFT code (107 atoms): 683 s on 16 vCPUs (Intel Xeon)."]}